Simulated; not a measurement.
{"formula": "Mg2Pd9Sn", "space_group": "I4mm", "property": "Mössbauer parameters", "of": {"nucleus": "119Sn"}, "method": {"name": "r²SCAN", "program": "dft", "known_error": "In our tests its isomer shifts missed 27 measured ones by 0.12 mm/s on average, and its splittings were typically a quarter off, and too large for tin(II)."}, "notes": ["The parameters are for atoms at rest. Velocities are for the γ ray of 23.87 keV. The splitting has the sign of eQVzz, for the excited level's tabulated quadrupole moment Q of −132 mb (Stone, IAEA, INDC(NDS)-0833, 2021).", "The isomer shift is against CaSnO₃ or SnO₂, from the density at the nucleus by a straight line that is fitted to the measured shifts of 27 sites. How well it ranks similar crystals hasn't been tested.", "Spin–orbit coupling is left out, which can move the gradients at and beside Sn. In our tests it moved some heavy elements' by next to nothing, and Bi's in Bi₂Se₃ by over half."], "structure": {"cell": {"a": 4.009, "c": 23.134}, "sites": [["Mg", "2a", 0, 0, 0], ["Mg", "2a", 0, 0, 0.1633], ["Pd", "2a", 0, 0, 0.3302], ["Pd", "2a", 0, 0, 0.4987], ["Pd", "2a", 0, 0, 0.6648], ["Pd", "4b", 0, 0.5, 0.0818], ["Pd", "4b", 0, 0.5, 0.2471], ["Pd", "4b", 0, 0.5, 0.4156], ["Sn", "2a", 0, 0, 0.8325]], "relaxed_in": "r²SCAN", "starting_structure": "a calculated one, made by putting other elements into a structure from the Materials Project or the Crystallography Open Database and relaxing it with the learned potential PET-OMat"}, "values": {"sites": {"Sn": {"isomer_shift_mm_per_s": 1.59, "quadrupole_splitting_mm_per_s": 0.14, "Vzz_1e21_V_per_m2": -1.72, "asymmetry": 0, "Vzz_axis": "along c"}}}, "ground_state": {"method": "r²SCAN", "program": "dft", "energy_above_hull_meV_per_atom": 8, "magnetic_order": "none"}, "notes_on_the_results": {"notes": ["At Sn, a coarser mesh of k-points changes the quadrupole splitting by 0.01 mm/s.", "By Löwdin's projections, Sn's valence shell holds 1.39 s and 2.54 p electrons, of which the p orbital along the axis of Vzz holds 0.88 electrons, and the two across it 0.83 each on average. These counts move charge from anions to cations, so they compare only between sites with like neighbours, and to about 0.03 electron. In our tests an imbalance of under 0.2 electron followed the gradient poorly. In a few test crystals an s electron was worth about +3.6 mm/s of shift, and a p electron −0.4."]}, "run_times": {"this_property": ["r²SCAN single point with electric field gradients (12 atoms, 1,024 k-points): 24 s on 16 vCPUs (AMD EPYC).", "r²SCAN single point with electric field gradients (12 atoms, 576 k-points): 39 s on 4 vCPUs (AMD EPYC).", "r²SCAN single point (12 atoms, 576 k-points): 70 s on 4 vCPUs (AMD EPYC).", "Together these used 14 vCPU-minutes."]}}